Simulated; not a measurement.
{"subject": "A step of wet etching: the Ge–Ge bond of GeH₃–GeH₃, attacked in water by water, helped by H₃PO₄, with 3 further water molecules", "context": "The cluster is a free molecule that stands for one site of germanium, with no lattice to hold it. The etchant is met in hot phosphoric acid. Clusters and etchants are crossed systematically, so this needn't be a workable etch, and one step's rate isn't a film's etch rate.", "cluster_smiles": "[GeH3:1][GeH3:2]", "etchant_smiles": "[OH2:3].OP(O)(O)=O", "numbered_atoms": "1 is the centre, 2 leaves it, and 3 or an atom like it attacks. Protons on N, O, S and halogens are free to move, so the names are of the starting forms.", "total_charge": 0, "method": {"search": "A learned potential (OrbMol-v2), with a correction for the solvent that we fitted to DFT, searched at random for the complexes, intermediates and saddles, with protons passing directly or by way of the other molecules. It kept only paths on which the named etchant breaks the named bond, though a water may bind the centre too, and which leave the cluster's other bonds whole. So an attack by another of the molecules, on another bond or on a capping group may be faster. Most of that search ran on a quicker network that we taught to copy the potential, which then refined the lowest. All structures are closed shells, so no path by way of radicals, or of the solid's own electrons and holes, was searched.", "structures_and_vibrations": "B3LYP-D4 in PySCF, in a C-PCM continuum of water with SMD's radii (but at least 2 Å for metals), then converged the lowest candidates, followed each saddle downhill to both its ends by relaxations in short steps, and gave the vibrations, by differences of its forces. Its basis is def2-SVP on H to F, and def2-TZVP on heavier atoms without the main groups' f functions, with diffuse functions on N, chalcogens and halogens. Every structure, vibration and energy here is from DFT or beyond. ", "energies": "Final energies are single points by PySCF, in the def2-TZVPD basis with density fitting, in SMD's continuum of water at 25 °C, with SMD18's radii for Br and I and at least 2 Å for each metal. Elements past Kr have def2's scalar-relativistic core potentials, and there is no other relativity, no spin–orbit coupling and no counterpoise correction. The second continuum is C-PCM, with 1.2 times the van der Waals radii (1.32 Å for H, and at least 2.4 Å for metals) and no surface tensions. The values in a vacuum are on the same structures. There most ions with two or more negative charges don't bind their last electrons, which only the basis holds in. CCSD(T) is a composite estimate of its basis limit in a vacuum, with ωB97M-V's solvation energy added: Hartree–Fock in quadruple zeta, MP2's correlation extrapolated from triple and quadruple zeta (both by PySCF), and Psi4's DLPNO-CCSD(T) less its local MP2 in triple zeta, with its normal cut-offs, but for a tight one on pairs and looser ones on triples. The bases are jun-cc-pV(n+d)Z for H, B to F and Al to Cl, cc-pwCVnZ for the d block, and aug-cc-pwCVnZ less its highest diffuse shell for the heavier p block, with core potentials from Cu on. The d block's outer cores and the heavier p block's d shells are correlated, and other cores are frozen. On 14 small reactions of ours, the local approximation was 0.014 eV (0.6% of their mean size) from canonical CCSD(T) on average, and at most 0.04 eV (3%), and bound every complex a little too weakly.", "charges_and_bond_orders": "Charges, Wiberg's bond orders (both in intrinsic atomic orbitals) and frontier levels are ωB97M-V's in SMD. Atoms are numbered by their lines in that point's own structure, and angles are in degrees.", "free_energies": "A free energy adds to each method's energy the zero-point and thermal terms of a rigid rotor and harmonic oscillator, with Grimme's free-rotor entropy for soft modes, at 1 mol/L. Each state is the lowest arrangement that was found for it, with no symmetry number or entropy of conformers, so values are for one bond. Changes of conformer and of hydrogen bonds, the moves of protons away from an intermediate's centre or within the reactants' and products' complexes, and a metal's uptake of water are all taken to be fast.", "barriers_and_rates": "The barrier is the largest rise in free energy along the path, from the separate reactants, their complex, or any intermediate that is reached before that rise's top. B3LYP-D4, with estimated thermal terms, judges which minima off the path are so reached. But where such a minimum seemed deep enough to raise the barrier, and its way in lay within about 30 kJ/mol of that top, ωB97M-V at 25 °C settles it for all methods. Every method's barrier is along the path that is lowest by ωB97M-V, which needn't be its own lowest. Rates are Eyring's, with no tunnelling or recrossing. The continuum is that of pure water at 25 °C at every temperature, which is a rough stand-in for a hot or concentrated bath, and its own entropy is counted in the energy. Bringing molecules together costs a gas's entropy here, so a barrier from the separate reactants probably grows too fast with temperature, by roughly 15 kJ/mol in 100 K, and these rates give no reliable activation energy."}, "known_errors": "These calculations missed their check against measurements, in every method. On 31 measured rates of molecules in water, ωB97M-V's barriers are 13 kJ/mol (17%) off on average, which is over a hundredfold in rate. It orders 49 of 53 clearly different pairs of molecules' rates rightly, but its differences are about as far off as the measured ones are large. Against 19 etch rates of Si, Ge and their compounds, each taken as one site's barrier, it's 27 kJ/mol (30%) off, and orders only 16 of 21 clear pairs rightly, so it doesn't predict selectivities. Its 22 activation energies are 30 kJ/mol (51%) too low on average. No molecule tested an oxidation, fluoride's attack on Si, or any bond of Si or Ge but Si–O, and nothing tested HfO₂, ZrO₂, a low-k film or any III–V compound but AlN. For bonds of Ge, ωB97M-V rightly makes SiGe slower than Si in TMAH, but with a barrier 40 kJ/mol (46%) too high. That of Ge in H₂O₂ is 57 (83%) too high, which wrongly makes it slower than Si there, though it really etches far faster. Water's own path also runs in such a bath, so a barrier above water's doesn't mean that this etchant slows the step. In our own tests, three new searches in place of the one, with an earlier and less thorough way of following them up, moved 102 barriers by 4 kJ/mol (6%) on average, 13 of them by over 10, and by at most 26. Converging and vibrating the structures again in a triple-zeta basis on every atom moved 21 smaller cases' barriers by 1.2 kJ/mol (1.4%) on average, and by at most 4. The forces leave out the grid's response. Adding it, on a finer grid, moved 34 structures' free energies by 0.3 kJ/mol on average (0.4% of a typical barrier), and by at most 3.", "separate_reactants": {"about": "The zero of every level is the cluster alone at 1 mol/L, and the etchant together with its waters at 1 mol/L, each in the continuum.", "cluster": {"centre": "Ge1", "centre's_charge": 0.27, "centre's_neighbours": [{"atoms": "Ge1–Ge2", "group": "GeH₃, which leaves", "length_ang": 2.433, "bond_order": 1.0, "charge": 0.27}, {"atoms": "Ge1–H3", "group": "H", "length_ang": 1.543, "bond_order": 0.97, "charge": -0.09, "angle_from_the_leaving_atom": 111}, {"atoms": "Ge1–H4", "group": "H", "length_ang": 1.543, "bond_order": 0.97, "charge": -0.09, "angle_from_the_leaving_atom": 111}, {"atoms": "Ge1–H5", "group": "H", "length_ang": 1.543, "bond_order": 0.97, "charge": -0.09, "angle_from_the_leaving_atom": 111}], "highest_filled_eV": -9.832, "lowest_empty_eV": 1.434}, "etchant_with_its_waters": {"molecules": "H₃PO₄ + 4 H₂O", "highest_filled_eV": -11.133}}, "mechanism": "direct: no adduct of the new group was found to lie on the path", "lowest_path_found": [{"point": "the reactants' complex", "molecules": "H₃PO₄ + Ge₂H₆ + 4 H₂O", "free_energy_at_25_C_kJ_per_mol": {"ωB97M-V": 22.8, "PBE0-D3(BJ)": 21.5, "r²SCAN-D4": 23.4, "LC-ωPBE-D3(BJ)": 21.0, "ωB97M-V in C-PCM": 34.4}, "energy_without_thermal_terms_by_ωB97M-V_kJ_per_mol": -24.6, "centre": "Ge1", "centre's_charge": 0.27, "centre's_neighbours": [{"atoms": "Ge1–Ge2", "group": "GeH₃, which leaves", "length_ang": 2.438, "bond_order": 1.0, "charge": 0.27}, {"atoms": "Ge1–H12", "group": "H", "length_ang": 1.543, "bond_order": 0.96, "charge": -0.1, "angle_from_the_leaving_atom": 112}, {"atoms": "Ge1–H13", "group": "H", "length_ang": 1.545, "bond_order": 0.97, "charge": -0.09, "angle_from_the_leaving_atom": 110}, {"atoms": "Ge1–H14", "group": "H", "length_ang": 1.541, "bond_order": 0.97, "charge": -0.09, "angle_from_the_leaving_atom": 111}], "imaginary_modes_counted_as_real_per_cm": ["96i", "28i"]}, {"point": "saddle 1", "what": "Between the two ends of its descents, Ge1–O10 forms, Ge1–Ge2 breaks and H20 moves from O10 to O4.", "unstable_mode_per_cm": "47i", "that_mode_mostly_changes": ["Ge1–Ge2", "O10–H20"], "free_energy_at_25_C_kJ_per_mol": {"ωB97M-V": 177.1, "PBE0-D3(BJ)": 171.3, "r²SCAN-D4": 169.2, "LC-ωPBE-D3(BJ)": 187.6, "ωB97M-V in C-PCM": 187.8}, "energy_without_thermal_terms_by_ωB97M-V_kJ_per_mol": 130.7, "centre": "Ge1", "centre's_charge": 0.73, "centre's_neighbours": [{"atoms": "Ge1–Ge2", "group": "GeH₃, which leaves", "length_ang": 3.275, "bond_order": 0.2, "charge": -0.33}, {"atoms": "Ge1–O10", "group": "OH", "length_ang": 1.907, "bond_order": 0.59, "charge": -0.81, "hydrogen_bonds_accepted": 1, "angle_from_the_leaving_atom": 173}, {"atoms": "Ge1–H12", "group": "H", "length_ang": 1.531, "bond_order": 0.94, "charge": -0.08, "angle_from_the_leaving_atom": 76}, {"atoms": "Ge1–H13", "group": "H", "length_ang": 1.528, "bond_order": 0.94, "charge": -0.1, "angle_from_the_leaving_atom": 84}, {"atoms": "Ge1–H14", "group": "H", "length_ang": 1.521, "bond_order": 0.95, "charge": -0.09, "angle_from_the_leaving_atom": 77}], "other_changing_bonds": [{"atoms": "O4–H20", "length_ang": 1.068, "bond_order": 0.58}, {"atoms": "O10–H20", "length_ang": 1.422, "bond_order": 0.25}]}, {"point": "intermediate 1", "what": "an intermediate with the bond broken and a new group on the centre", "molecules": "H₃PO₄ + GeH₄O + GeH₃⁻ + H₃O⁺ + 2 H₂O", "free_energy_at_25_C_kJ_per_mol": {"ωB97M-V": 173.4, "PBE0-D3(BJ)": 165.3, "r²SCAN-D4": 161.6, "LC-ωPBE-D3(BJ)": 184.8, "ωB97M-V in C-PCM": 188.4}, "energy_without_thermal_terms_by_ωB97M-V_kJ_per_mol": 123.3, "centre": "Ge1", "centre's_charge": 0.83, "centre's_neighbours": [{"atoms": "Ge1–Ge2", "group": "GeH₃, which leaves", "length_ang": 5.181, "bond_order": 0, "charge": -0.28}, {"atoms": "Ge1–O3", "group": "OH", "length_ang": 1.855, "bond_order": 0.67, "charge": -0.76, "hydrogen_bonds_accepted": 2, "angle_from_the_leaving_atom": 25}, {"atoms": "Ge1–H12", "group": "H", "length_ang": 1.533, "bond_order": 0.95, "charge": -0.09, "angle_from_the_leaving_atom": 95}, {"atoms": "Ge1–H13", "group": "H", "length_ang": 1.533, "bond_order": 0.95, "charge": -0.09, "angle_from_the_leaving_atom": 91}, {"atoms": "Ge1–H14", "group": "H", "length_ang": 1.529, "bond_order": 0.96, "charge": -0.09, "angle_from_the_leaving_atom": 127}]}, {"point": "saddle 2", "what": "Between the two ends of its descents, H21 moves from O6 to Ge2 and H27 moves from O11 to O4.", "unstable_mode_per_cm": "734i", "that_mode_mostly_changes": ["Ge2–H21", "O6–H21"], "free_energy_at_25_C_kJ_per_mol": {"ωB97M-V": 174.9, "PBE0-D3(BJ)": 164.1, "r²SCAN-D4": 158.6, "LC-ωPBE-D3(BJ)": 181.1, "ωB97M-V in C-PCM": 195.9}, "energy_without_thermal_terms_by_ωB97M-V_kJ_per_mol": 133.8, "centre": "Ge1", "centre's_charge": 0.84, "centre's_neighbours": [{"atoms": "Ge1–Ge2", "group": "GeH₃, which leaves", "length_ang": 6.505, "bond_order": 0, "charge": -0.18}, {"atoms": "Ge1–O3", "group": "OH", "length_ang": 1.864, "bond_order": 0.66, "charge": -0.78, "hydrogen_bonds_accepted": 2, "angle_from_the_leaving_atom": 10}, {"atoms": "Ge1–H12", "group": "H", "length_ang": 1.531, "bond_order": 0.95, "charge": -0.08, "angle_from_the_leaving_atom": 110}, {"atoms": "Ge1–H13", "group": "H", "length_ang": 1.53, "bond_order": 0.95, "charge": -0.09, "angle_from_the_leaving_atom": 93}, {"atoms": "Ge1–H14", "group": "H", "length_ang": 1.532, "bond_order": 0.95, "charge": -0.09, "angle_from_the_leaving_atom": 111}], "other_changing_bonds": [{"atoms": "Ge2–H21", "length_ang": 1.95, "bond_order": 0.43}, {"atoms": "O4–H27", "length_ang": 1.46, "bond_order": 0.22}, {"atoms": "O6–H21", "length_ang": 1.154, "bond_order": 0.48}, {"atoms": "O11–H27", "length_ang": 1.05, "bond_order": 0.6}]}, {"point": "the products' complex", "molecules": "H₃PO₄ + GeH₄O + GeH₄ + 3 H₂O", "free_energy_at_25_C_kJ_per_mol": {"ωB97M-V": 39.5, "PBE0-D3(BJ)": 45.9, "r²SCAN-D4": 40.6, "LC-ωPBE-D3(BJ)": 37.9, "ωB97M-V in C-PCM": 44.7}, "energy_without_thermal_terms_by_ωB97M-V_kJ_per_mol": 1.5, "centre": "Ge1", "centre's_charge": 0.82, "centre's_neighbours": [{"atoms": "Ge1–Ge2", "group": "GeH₄, which leaves", "length_ang": 4.395, "bond_order": 0, "charge": 0.39}, {"atoms": "Ge1–O11", "group": "OH", "length_ang": 1.837, "bond_order": 0.71, "charge": -0.83, "hydrogen_bonds_accepted": 1}, {"atoms": "Ge1–H12", "group": "H", "length_ang": 1.531, "bond_order": 0.95, "charge": -0.09}, {"atoms": "Ge1–H13", "group": "H", "length_ang": 1.535, "bond_order": 0.94, "charge": -0.11}, {"atoms": "Ge1–H14", "group": "H", "length_ang": 1.536, "bond_order": 0.94, "charge": -0.1}], "imaginary_modes_counted_as_real_per_cm": ["69i"]}], "barrier": {"at_25_C_kJ_per_mol": {"ωB97M-V": 177.1, "PBE0-D3(BJ)": 171.3, "r²SCAN-D4": 169.2, "LC-ωPBE-D3(BJ)": 187.6, "ωB97M-V in C-PCM": 195.9}, "range_over_the_methods_kJ_per_mol": 26.7, "that_range_as_percent_of_ωB97M-V's_barrier": 15, "by_ωB97M-V_it_runs": "from the separate reactants to saddle 1", "its_parts_by_ωB97M-V_kJ_per_mol": {"energy_in_a_vacuum": 122.8, "the_continuum": 7.9, "zero_point_energy": -3.9, "thermal_enthalpy": -0.3, "minus_T_times_entropy": 50.6}, "the_same_rise_by_the_structures'_B3LYP-D4_kJ_per_mol": 182.8}, "rates": [{"celsius": 25, "barrier_by_ωB97M-V_kJ_per_mol": 177.1, "log10_of_the_rate_per_second_with_1_mol_per_L_of_etchant": {"ωB97M-V": -18.2, "PBE0-D3(BJ)": -17.2, "r²SCAN-D4": -16.8, "LC-ωPBE-D3(BJ)": -20.1, "ωB97M-V in C-PCM": -21.5}, "log10_of_the_dilute_rate_constant_from_the_separate_reactants_by_ωB97M-V_L_per_mol_s": -18.2}, {"celsius": 80, "barrier_by_ωB97M-V_kJ_per_mol": 187.0, "log10_of_the_rate_per_second_with_1_mol_per_L_of_etchant": {"ωB97M-V": -14.8, "PBE0-D3(BJ)": -13.9, "r²SCAN-D4": -13.6, "LC-ωPBE-D3(BJ)": -16.4, "ωB97M-V in C-PCM": -17.6}}, {"celsius": 160, "barrier_by_ωB97M-V_kJ_per_mol": 201.6, "log10_of_the_rate_per_second_with_1_mol_per_L_of_etchant": {"ωB97M-V": -11.4, "PBE0-D3(BJ)": -10.7, "r²SCAN-D4": -10.4, "LC-ωPBE-D3(BJ)": -12.6, "ωB97M-V in C-PCM": -13.7}}], "another_path": {"mechanism": "direct: no adduct of the new group was found to lie on the path", "points": ["the reactants' complex", {"point": "saddle 3", "what": "Between the two ends of its descents, Ge1–O10 forms, Ge1–Ge2 breaks and H20 moves from O4 to Ge2.", "unstable_mode_per_cm": "1173i", "that_mode_mostly_changes": ["O4–H20", "Ge2–H20"], "free_energy_at_25_C_kJ_per_mol": {"ωB97M-V": 183.7, "PBE0-D3(BJ)": 180.0, "r²SCAN-D4": 172.7, "LC-ωPBE-D3(BJ)": 189.8, "ωB97M-V in C-PCM": 196.5}, "energy_without_thermal_terms_by_ωB97M-V_kJ_per_mol": 148.3, "centre": "Ge1", "centre's_charge": 0.78, "centre's_neighbours": [{"atoms": "Ge1–Ge2", "group": "GeH₃, which leaves", "length_ang": 3.411, "bond_order": 0.1, "charge": -0.14}, {"atoms": "Ge1–O10", "group": "OH₂", "length_ang": 1.964, "bond_order": 0.52, "charge": -0.67, "hydrogen_bonds_accepted": 0, "angle_from_the_leaving_atom": 170}, {"atoms": "Ge1–H12", "group": "H", "length_ang": 1.516, "bond_order": 0.96, "charge": -0.06, "angle_from_the_leaving_atom": 77}, {"atoms": "Ge1–H13", "group": "H", "length_ang": 1.522, "bond_order": 0.95, "charge": -0.07, "angle_from_the_leaving_atom": 89}, {"atoms": "Ge1–H14", "group": "H", "length_ang": 1.525, "bond_order": 0.96, "charge": -0.06, "angle_from_the_leaving_atom": 76}], "other_changing_bonds": [{"atoms": "Ge2–H20", "length_ang": 1.893, "bond_order": 0.49}, {"atoms": "O4–H20", "length_ang": 1.213, "bond_order": 0.41}]}, "the products' complex"], "barrier_at_25_C_kJ_per_mol": {"ωB97M-V": 183.7, "PBE0-D3(BJ)": 180.0, "r²SCAN-D4": 172.7, "LC-ωPBE-D3(BJ)": 189.8, "ωB97M-V in C-PCM": 196.5}}, "net_reaction": {"about": "That bond's reaction with the neutral reagent, between separate molecules in the continuum with no explicit water, each at 1 mol/L but for water, which is pure. Against eight measured equilibria, ωB97M-V's net reactions are 28 kJ/mol (109%) too favourable for the four in which HF replaces a borate's OH, and 6 (47%) off on average for the rest.", "smiles": "O + [GeH3][GeH3] >> [GeH4] + [OH][GeH3]", "free_energy_at_25_C_kJ_per_mol": {"ωB97M-V": 3.9, "PBE0-D3(BJ)": 15.5, "r²SCAN-D4": 6.5, "LC-ωPBE-D3(BJ)": 7.5, "CCSD(T)": 9.5, "ωB97M-V in C-PCM": 4.6}, "energy_without_thermal_terms_by_ωB97M-V_kJ_per_mol": 20.7}, "other_saddles_or_held_points": {"about": "These are the structures' own B3LYP-D4 energies, with no thermal terms, above the reactants' complex. None is on the paths above.", "list": [{"between": ["intermediate 1", "an intermediate with the bond broken and a new group on the centre"], "is_a_saddle": true, "energy_kJ_per_mol": 146.2, "changing_bonds_ang": ["O–H 1.22", "O–H 1.19"]}, {"between": ["the products' complex", "an intermediate with the bond broken and a new group on the centre"], "is_a_saddle": true, "energy_kJ_per_mol": 147.8, "changing_bonds_ang": ["Ge–H 1.91", "O–H 1.19"]}, {"between": ["the reactants' complex", "an intermediate with the bond broken and a new group on the centre"], "is_a_saddle": true, "energy_kJ_per_mol": 158.4, "changing_bonds_ang": ["Ge–Ge 3.46", "Ge–O 1.96"]}]}, "starts_in_the_search": 8601, "series": ["Ge–GeH₃, with H or GeH₃ on the centre, in which what changes is the number of GeH₃ groups on the centre", "Ge–GeH₃, with H or OH on the centre, in which what changes is the number of OH groups on the centre", "Ge–GeH₃, with H or F on the centre, in which what changes is the number of F groups on the centre", "MH₃–M′H₃, in which what changes is the elements M and M′", "GeH₃–GeH₃ with each etchant"], "structures_ang": {"the separate cluster": ["Ge -0.333 -0.964 0.664", "Ge 0.333 0.964 -0.664", "H 0.904 -1.778 1.098", "H -1.261 -1.890 -0.148", "H -1.086 -0.516 1.933", "H -0.903 1.782 -1.091", "H 1.267 1.886 0.146", "H 1.079 0.516 -1.937"], "the reactants' complex": ["Ge 1.538 1.233 2.722", "Ge 1.256 2.362 0.580", "O -2.425 1.698 2.130", "O -0.330 -0.934 0.853", "P -1.592 -0.930 -0.087", "O -2.776 -0.535 0.853", "O -1.448 0.281 -1.083", "O -1.829 -2.231 -0.770", "O 0.084 -0.159 -3.137", "O 0.368 -2.759 -2.337", "O 1.868 -1.605 -0.342", "H 0.184 0.968 3.414", "H 2.381 2.108 3.676", "H 2.261 -0.116 2.548", "H 2.236 3.552 0.479", "H 1.540 1.412 -0.597", "H -0.174 2.918 0.425", "H -2.035 2.326 1.499", "H -1.718 1.547 2.781", "H 0.553 -1.175 0.404", "H -2.657 0.339 1.363", "H -0.857 0.127 -1.898", "H 0.243 -1.130 -3.050", "H -0.384 -0.047 -3.979", "H 0.427 -3.610 -2.796", "H -0.479 -2.762 -1.826", "H 1.495 -2.079 -1.124", "H 2.270 -0.798 -0.700"], "saddle 1": ["Ge -1.507 -0.097 -1.381", "Ge -2.340 2.195 0.805", "O 1.902 0.824 1.214", "O 1.114 -2.638 -1.861", "P 1.633 -2.366 -0.426", "O 0.385 -2.393 0.527", "O 2.510 -3.634 -0.064", "O 2.489 -1.156 -0.263", "O 1.198 2.870 -0.162", "O -0.817 -1.301 -2.688", "O -0.317 -0.286 1.990", "H -2.307 0.914 -2.208", "H -2.339 -1.020 -0.492", "H -0.159 0.375 -0.859", "H -2.488 2.806 2.271", "H -3.706 2.788 0.242", "H -1.430 3.398 0.252", "H 1.640 1.647 0.655", "H 1.051 0.480 1.639", "H 0.278 -2.078 -2.219", "H 0.152 -1.585 1.076", "H 2.081 -4.497 -0.205", "H 0.240 3.030 -0.021", "H 1.636 3.685 0.131", "H -1.043 0.281 1.614", "H -1.501 -1.870 -3.076", "H 2.182 0.061 0.583", "H -0.539 -0.433 2.923"], "intermediate 1": ["Ge -2.238 -2.935 -0.979", "Ge 1.293 -0.912 2.228", "O -1.119 -1.602 -0.337", "O -0.454 2.058 -0.636", "P -1.240 1.859 0.625", "O -0.379 1.788 1.919", "O -2.192 3.071 0.966", "O -2.185 0.611 0.546", "O 2.730 -0.016 -1.095", "O 2.288 2.579 -0.428", "O 0.322 -0.091 -1.863", "H -1.323 -4.043 -1.513", "H -3.098 -3.379 0.209", "H -3.019 -2.199 -2.069", "H 2.653 -1.161 1.425", "H 0.558 -2.211 1.638", "H 1.770 -1.621 3.568", "H -0.532 -1.901 0.393", "H -1.779 -0.253 0.198", "H -0.200 -0.784 -1.331", "H 0.201 0.911 2.040", "H -2.744 3.383 0.227", "H 2.712 0.946 -0.844", "H 2.790 -0.490 -0.242", "H 2.553 3.233 -1.094", "H 1.309 2.518 -0.501", "H -0.001 0.792 -1.478", "H 1.324 -0.149 -1.572"], "saddle 2": ["Ge -1.512 -2.740 -1.024", "Ge 3.573 0.140 1.832", "O -0.143 -2.073 0.051", "O 0.392 1.408 -0.448", "P -0.131 1.484 0.970", "O 0.955 1.797 2.018", "O -1.198 2.605 1.169", "O -0.871 0.140 1.349", "O -3.182 2.446 -0.454", "O -1.660 1.178 -2.311", "O 1.659 -0.658 -1.077", "H -1.262 -4.247 -1.129", "H -1.306 -1.978 -2.335", "H -2.812 -2.376 -0.299", "H 3.782 -0.637 0.449", "H 3.846 -1.095 2.778", "H 5.008 0.800 1.884", "H 0.182 -2.723 0.696", "H -0.568 -0.690 0.873", "H 1.016 -1.340 -0.656", "H 1.929 1.182 1.957", "H -2.020 2.547 0.553", "H -3.887 1.874 -0.113", "H -2.757 1.935 -1.194", "H -1.845 0.232 -2.420", "H -0.871 1.213 -1.721", "H 1.192 0.256 -0.859", "H 2.489 -0.678 -0.536"], "the products' complex": ["Ge 1.732 -2.001 0.864", "Ge 1.479 1.597 3.375", "O -1.073 0.409 -3.450", "O -0.887 3.090 0.532", "P -0.812 1.645 -0.121", "O -1.400 0.582 0.738", "O -1.579 1.919 -1.454", "O 0.698 1.409 -0.451", "O -0.511 -1.929 -2.211", "O -2.295 -1.796 -0.217", "O 1.486 -0.975 -0.639", "H 2.841 -1.267 1.621", "H 0.404 -2.037 1.633", "H 2.157 -3.393 0.374", "H 2.515 1.656 2.243", "H 0.467 2.748 3.205", "H 2.185 1.759 4.734", "H -0.836 -0.485 -3.089", "H -0.287 0.712 -3.931", "H -0.572 3.126 1.453", "H 0.734 0.255 3.335", "H -1.357 1.309 -2.254", "H -1.227 -1.984 -1.519", "H -0.487 -2.790 -2.655", "H -3.210 -1.669 -0.508", "H -2.013 -0.918 0.144", "H 1.019 0.418 -0.494", "H 0.830 -1.391 -1.256"], "saddle 3": ["Ge 0.333 1.993 -0.368", "Ge -1.635 2.257 2.406", "O 1.983 -0.616 -2.157", "O -2.002 -0.261 0.640", "P -1.338 -1.603 0.977", "O 0.014 -1.359 1.752", "O -2.295 -2.224 2.100", "O -1.164 -2.514 -0.194", "O -0.467 -1.490 -2.593", "O 1.739 1.861 -1.734", "O 2.246 -1.563 0.440", "H 0.897 0.917 0.539", "H -0.909 1.678 -1.190", "H 0.506 3.443 0.069", "H -0.286 2.733 3.058", "H -2.283 3.641 2.035", "H -2.458 1.894 3.697", "H 2.589 -0.924 -2.849", "H 1.066 -0.960 -2.393", "H -1.763 0.745 1.274", "H 0.866 -1.433 1.200", "H -2.020 -3.099 2.423", "H -1.063 -0.745 -2.765", "H -0.756 -1.855 -1.716", "H 1.583 2.367 -2.552", "H 1.897 0.866 -1.995", "H 2.520 -2.492 0.392", "H 2.199 -1.258 -0.498"]}, "run_times": ["search by a learned potential (OrbMol-v2) plus a model of solvation (28 atoms): 837 s on 32 vCPUs (AMD EPYC).", "convergence of saddles, with the descents to their ends, by B3LYP-D4 in C-PCM water, in PySCF, 6 runs (28 atoms): 780 to 1,473 s each on 16 vCPUs (AMD EPYC, Intel Xeon).", "relaxation of the lowest candidates by B3LYP-D4 in C-PCM water, in PySCF, 4 runs (28 atoms): 379 to 840 s each on 16 vCPUs (AMD EPYC, Intel Xeon).", "vibrations by B3LYP-D4 in C-PCM water, in PySCF, 6 runs (28 atoms): 709 to 1,210 s each on 32 vCPUs (AMD EPYC, Intel Xeon).", "def2-TZVPD single points in PySCF, in four functionals in SMD water, and in ωB97M-V also in C-PCM and a vacuum, 8 runs (28 atoms): 727 to 1,198 s each on 8 vCPUs (AMD EPYC, Intel Xeon).", "search by a learned potential (OrbMol-v2) plus a model of solvation, 4 runs (3 to 8 atoms): 10 to 21 s each on 4 vCPUs (AMD EPYC).", "relaxation of the lowest candidates by B3LYP-D4 in C-PCM water, in PySCF, 4 runs (3 to 8 atoms): 17 to 34 s each on 4 vCPUs (AMD EPYC).", "vibrations by B3LYP-D4 in C-PCM water, in PySCF, 4 runs (3 to 8 atoms): 7 to 75 s each on 4 vCPUs (AMD EPYC).", "search by a learned potential (OrbMol-v2) plus a model of solvation (20 atoms): 636 s on 16 vCPUs (Intel Xeon).", "relaxation of the lowest candidates by B3LYP-D4 in C-PCM water, in PySCF (20 atoms): 182 s on 8 vCPUs (AMD EPYC).", "vibrations by B3LYP-D4 in C-PCM water, in PySCF (20 atoms): 343 s on 16 vCPUs (AMD EPYC).", "def2-TZVPD single points in PySCF, in four functionals in SMD water, and in ωB97M-V also in C-PCM and a vacuum, 5 runs (3 to 20 atoms): 18 to 464 s each on 4 vCPUs (AMD EPYC, Intel Xeon)."]}